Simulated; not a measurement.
{"formula": "Pb2CrO5", "space_group": "C2/m", "property": "lattice thermal conductivity", "of": {"temperature_K": 600}, "method": {"name": "the phonons' Boltzmann equation by relaxation times, with three-phonon and isotope scattering, and wave-like tunnelling between branches, on forces from r²SCAN", "program": "The DFT code and phono3py 4.13, with our own scripts for the force constants", "known_error": "In our tests near 300 K, some in PBEsol, crystals that were too anharmonic for this method or had imaginary modes came out at 0.3 to 4 times the measured value."}, "notes": ["An element's sites are numbered in the order in which the structure lists them.", "Wavevectors q are in the reciprocal axes of the conventional cell.", "The vibrations are calculated without spin–orbit coupling, which can shift them with such heavy atoms.", "The remaining notes are on the crystal's structure and ground state.", "The gap in r²SCAN is typically 20 to 30% too narrow, by our tests."], "caution": "Some of these results are doubtful; see the notes after them.", "structure": {"cell": {"a": 13.994, "b": 5.705, "c": 7.16, "beta": 114.59}, "sites": [["Pb", "4i", 0.0197, 0, 0.2656], ["Pb", "4i", 0.3576, 0, 0.8897], ["Cr", "4i", 0.3298, 0, 0.3394], ["O", "4g", 0, 0.2478, 0], ["O", "4i", 0.2044, 0, 0.2944], ["O", "4i", 0.403, 0, 0.5897], ["O", "8j", 0.1458, 0.2681, 0.7692]], "relaxed_in": "r²SCAN", "starting_structure": "a measured one from the Crystallography Open Database"}, "values": {"conductivity_W_per_m_K": null}, "ground_state": {"method": "r²SCAN", "program": "dft", "energy_above_hull_meV_per_atom": 0, "magnetic_order": "none"}, "notes_on_the_results": {"notes": ["The conductivity isn't settled, since the fitted force constants give imaginary phonons, among them one of 6i cm⁻¹ at q = (0, 1/6, 0) (in the Brillouin zone of C2/m), with 77% of its kinetic energy on Pb (41% on Pb2 and 36% on Pb1) and 14% on O, which may be the fit's error or a real instability.", "With the imaginary modes simply left out, phono3py gives 0.63 W/(m K) at 600 K, as a mean over directions, with principal values from 0.52 to 0.72. That is by relaxation times and tunnelling, and without four-phonon scattering. It may be far off, and counts as no value. In our test in DFT, five real crystals with modes of up to 110i cm⁻¹ came out at 0.3 to 1.9 times their measured conductivities.", "A separate calculation of its harmonic spectrum, by frozen waves, found no imaginary mode at its own wavevectors."]}, "run_times": {"this_property": ["Drawing of randomly displaced supercells: 2 s on 4 vCPUs (Intel Xeon).", "r²SCAN single point, 90 runs: from 14 s (48 atoms, 6 k-points) to 3.2 min (80 atoms, 12 k-points) on 4 vCPUs, summing to 92 min.", "r²SCAN DFPT permittivity and Born charges with their ground state (16 atoms, 60 k-points, further k-points of its own for the field's response): 47 s on 4 vCPUs (Intel Xeon 6975P-C).", "phono3py, harmonic phonons, after a fit of force constants to given forces (16 atoms, 378 q-points): 86 s on 16 vCPUs (AMD EPYC).", "phono3py, phonon Boltzmann transport by relaxation times with three-phonon scattering, after a fit of force constants to given forces (16 atoms, 378 q-points): 2.6 min on 16 vCPUs (AMD EPYC).", "Together these used 7.3 vCPU-hours."]}}